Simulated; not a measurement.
{"reaction": "[Pt(C₂H₃N₃)(H₂O)₃]²⁺ ⇌ [Pt(C₂H₃N₃)(OH)(H₂O)₂]⁺ + H⁺", "what": "Loss of a proton from Pt(II) with 1 × 1,2,4-triazole, at a net charge of +2", "ligand": {"name": "1,2,4-triazole", "as_a_neutral_molecule": "C₂H₃N₃", "SMILES_without_its_movable_protons,_and_with_its_donors_numbered": "c1[n:3]c[n-:1][n:2]1"}, "about": "An equilibrium in water at 25 °C and infinite dilution, of the sort that decides what wet etches, cleans and polishes dissolve and keep in solution. A complex here has one central atom, and is given in its lowest form found, with whatever number of bound waters that has. Ions and ligands are crossed to fill series, so many of these species would really precipitate, polymerise or react further, or form too slowly to be seen, and none of that is considered.", "series": ["Loss of a proton from M(II) with 1 × 1,2,4-triazole, at a net charge of +2", "Loss of a proton from Pt(II) with 1 × L, at a net charge of +2", "Loss of a proton from Pt(II) with n × 1,2,4-triazole, at a net charge of +2", "Loss of a proton from Pt(II) with 1 × 1,2,4-triazole, at a net charge of q"], "method": {"solvent": "There are two models of the water, both inside a continuum. The fuller one gives each solute 12 explicit outer waters, beyond any that are bound to its centre. The other has no outer waters. The continuum has no hydrogen bonds, and hydrates small or highly charged ions too weakly, so without outer waters a reaction that neutralises charge is often too favourable by many powers of ten.", "structures": "The learned potential OrbMol-v2, with a cheap continuum and corrections from DFT, searched the number of bound waters, the donors, the protons' places, the shape and the conformation. The lowest forms were then relaxed in B3LYP-D4 by PySCF, in C-PCM water with SMD's radii, with def2-SVP on H to F, def2-TZVP on heavier atoms (less the main groups' f functions), and diffuse functions on N, chalcogens and halogens. They were ranked by their free energy in ωB97M-V, the main method, less 8 kJ/mol for each bound water, which is our estimate of its gain from outer waters. The lowest was given outer waters, as were any close second and any likely form with one or two more bound waters, which may last only among outer ones. The lowest of those was then taken, by that method and the potential's vibrations, or by DFT's own where those were in doubt. It's used in every method. The model with no outer waters uses the form from which that cluster was begun, which needn't be its own lowest. Except under its clusters, a species is described below as it is with no outer waters.", "outer_waters": "The learned potential searched about 250 arrangements of the outer waters on that form, and B3LYP-D4 relaxed the whole of the likeliest cluster in which the solute keeps its protons and ligands. Its vibrations are from one-sided differences of DFT's forces, less the potential's estimate of their anharmonic error. A solute X has the chemical potential of X(H₂O)₁₂, less that of (H₂O)₁₂ at a twelfth of the liquid's concentration. One minimum so stands for the liquid's many arrangements. Bound waters may come off as it relaxes, which leaves more than 12 outer ones, and those further ones are subtracted at water's own chemical potential. The solute's conformation isn't searched again among the waters, so it may keep an inner hydrogen bond that they would really open. A free ligand, or an ion with only water's ligands, usually has the mean of two or three independent searches. Any CCSD(T) value with outer waters is ωB97M-V's, plus what CCSD(T) changes in the reaction without them, in which each proton is for this counted as H₃O⁺ less H₂O. There is none if a species has another form among the waters.", "free_energies": "All methods share the terms for nuclear motion: a rigid rotor with B3LYP-D4's unscaled harmonic vibrations, from differences of its forces, with Grimme's free-rotor entropy for modes under about 100 cm⁻¹. Small imaginary wavenumbers, which waters' nearly free turns often give, count as real. The terms include the spin's multiplicity and the symmetry number, which for a complex and its clusters is that of its donors on the nearest ideal polyhedron, halved if it's chiral and its ligand isn't. A linear complex has the whole molecule's, if that is larger. Other forms, conformers and orbital degeneracy aren't counted. Solutes are at 1 mol/L, and water is the pure liquid.", "energies": "Final energies are single points by PySCF, in the def2-TZVPD basis with density fitting, in SMD's continuum of water at 25 °C, with SMD18's radii for Br and I and at least 2 Å for each metal. Elements past Kr have def2's scalar-relativistic core potentials, and there is no other relativity, no spin–orbit coupling and no counterpoise correction. The second continuum is C-PCM, with 1.2 times the van der Waals radii (1.32 Å for H, and at least 2.4 Å for metals) and no surface tensions. The values in a vacuum are on the same structures. There most ions with two or more negative charges don't bind their last electrons, which only the basis holds in. CCSD(T) is a composite estimate of its basis limit in a vacuum, with ωB97M-V's solvation energy added: Hartree–Fock in quadruple zeta, MP2's correlation extrapolated from triple and quadruple zeta (both by PySCF), and Psi4's DLPNO-CCSD(T) less its local MP2 in triple zeta, with its normal cut-offs, but for a tight one on pairs and looser ones on triples. The bases are jun-cc-pV(n+d)Z for H, B to F and Al to Cl, cc-pwCVnZ for the d block, and aug-cc-pwCVnZ less its highest diffuse shell for the heavier p block, with core potentials from Cu on. The d block's outer cores and the heavier p block's d shells are correlated, and other cores are frozen. On 14 small reactions of ours, the local approximation was 0.014 eV (0.6% of their mean size) from canonical CCSD(T) on average, and at most 0.04 eV (3%), and bound every complex a little too weakly.", "water": "With outer waters, a water molecule's chemical potential is the step from (H₂O)₁₂ to (H₂O)₁₃, by the means of about 16 searches of each. Without them, it's that of one molecule in the continuum, at 55.34 mol/L.", "protons": "With outer waters, the proton's chemical potential is calculated, as the step from (H₂O)₁₂ to H⁺(H₂O)₁₂. Without them it isn't calculated: its hydration free energy is −1112.5 kJ/mol, which Tissandier and colleagues derived from measurements (as given by Kelly, Cramer and Truhlar, J. Phys. Chem. B 111, 408).", "properties": "Charges, spins and Wiberg's bond orders are of ωB97M-V's orbitals in SMD, in intrinsic atomic orbitals that are built on the free atoms' Hartree–Fock orbitals. The frontier levels are that calculation's too, where the lowest empty one is often a diffuse state, and the dipole is about the centre of mass.", "tests": "Of 464 species that were searched again with twice the starts, 13 came out over 14 kJ/mol lower with outer waters, which is 2.5 powers of ten in a constant, and 13 as much higher. The largest fall was 25 kJ/mol. Of 925 searches of outer waters on ions that had several, 1 ended over 25 kJ/mol above their middle one, or the lower of two. Such a stray is left out, but wouldn't be noticed in a complex with a ligand, which nearly always has only one. In 189 reactions with no outer waters, ωB97M-V/def2-QZVPPD was 2.9 kJ/mol from the main method on average (4.2% of their free energies' mean size). In 189 reactions with no outer waters, ωB97M-V by Psi4 was 0.9 kJ/mol from the main method on average (1.3% of their free energies' mean size).", "runs": "The runs below include those on rival forms, whose warnings needn't apply to the forms that are used."}, "results": [{"model": "with 12 outer waters", "equation": "[Pt(C₂H₃N₃)(H₂O)₃]²⁺ ⇌ [Pt(C₂H₃N₃)(OH)(H₂O)₂]⁺ + H⁺", "known_error": "Against 183 pKa values of complexes and oxoacids that were measured, or follow from measured constants, ωB97M-V's values with 12 outer waters were 1.6 powers of ten off on average (26% of their mean size), with a mean error of −0.3. The other methods' average misses were: PBE0-D3(BJ) 2.2, r²SCAN-D4 2.6, CCSD(T) 2.1 (on 81). Between like-charged cases that differ only in the ion or the ligand, the 1548 changes were off by 55% of their measured mean size, and 90% of the 1221 of a power of ten or more had the right sign. Within one oxidation state, the 563 changes were off by 80% of their measured mean size, and 85% of the 362 of a power of ten or more had the right sign. The check of ωB97M-V, whose marks were 2 powers of ten, 50% and 85%, was missed. For the 27 with this case's charges, the mean error was −0.4, with a standard deviation of 1.6. Too few have this ion or this ligand to give an error for those.", "scatter": "Independent searches of one solute's outer waters scatter by about 6 kJ/mol, which here is a standard deviation of about 1.4 in the value.", "pKa": {"ωB97M-V": 2.6, "PBE0-D3(BJ)": 1.6, "r²SCAN-D4": 1.5, "CCSD(T)": 1.8}, "agreement": "The 4 methods agree in sign, and span 1.1, or 42% of ωB97M-V's value. They share the structures and the model of the water, whose errors aren't in that spread."}, {"model": "with no outer waters", "equation": "[Pt(C₂H₃N₃)(H₂O)₃]²⁺ ⇌ [Pt(C₂H₃N₃)(OH)(H₂O)₂]⁺ + H⁺", "known_error": "Against 184 pKa values of complexes and oxoacids that were measured, or follow from measured constants, ωB97M-V's values with no outer waters were 3.7 powers of ten off on average (61% of their mean size), with a mean error of −1.6. The other methods' average misses were: PBE0-D3(BJ) 3.7, r²SCAN-D4 3.6, LC-ωPBE-D3(BJ) 3.8, CCSD(T) 4.3 (on 98). Between like-charged cases that differ only in the ion or the ligand, the 1583 changes were off by 91% of their measured mean size, and 87% of the 1256 of a power of ten or more had the right sign. Within one oxidation state, the 564 changes were off by 118% of their measured mean size, and 85% of the 363 of a power of ten or more had the right sign. The check of ωB97M-V, whose marks were 2 powers of ten, 50% and 85%, was missed. For the 27 with this case's charges, the mean error was −3.1, with a standard deviation of 2.6. Too few have this ion or this ligand to give an error for those.", "pKa": {"ωB97M-V": -2.0, "PBE0-D3(BJ)": 0.0, "r²SCAN-D4": -1.9, "LC-ωPBE-D3(BJ)": 0.9, "CCSD(T)": -1.2}, "agreement": "The 5 methods differ in sign, and span 2.9, or 145% of ωB97M-V's value. They share the structures and the model of the water, whose errors aren't in that spread.", "in_another_continuum": {"ωB97M-V in C-PCM": -4.8}}], "free_energy's_parts_kJ_per_mol": {"ωB97M-V energy in a vacuum": 624.4, "ωB97M-V SMD solvation": 536.3, "the protons' cited hydration": -1112.5, "B3LYP-D4 nuclear motion, with spin and symmetry": -59.8, "total with no outer waters": -11.6, "ωB97M-V change to the model with outer waters": 26.5, "total with 12 outer waters": 14.9}, "species": [{"species": "[Pt(C₂H₃N₃)(H₂O)₃]²⁺", "spin": "singlet", "spins_tried": ["singlet"], "coordination_number": 4, "shape": "square planar", "opposite_each_other": ["H₂O and H₂O", "H₂O and ring N (like atom 1) of C₂H₃N₃"], "bonds_to_the_centre": [{"donor": "ring N (like atom 1) of C₂H₃N₃", "B3LYP-D4_lengths_Å": [1.985], "ωB97M-V_bond_orders": [0.52]}, {"donor": "H₂O", "B3LYP-D4_lengths_Å": [2.042, 2.048, 2.076], "ωB97M-V_bond_orders": [0.38, 0.36, 0.31]}], "ωB97M-V_charges_e": {"Pt": 0.93, "C₂H₃N₃": 0.39, "H₂O, on average": 0.23}, "the_ligands'_movable_protons_are_on": {"ring N (like atom 3)": 1}, "most_positive_proton": {"on": "O", "ωB97M-V_charge_e": 0.459, "B3LYP-D4_bond_length_Å": 0.976}, "ωB97M-V_levels_eV": {"highest filled": -10.242, "lowest empty": 0.304}, "ωB97M-V_dipole_D": 6.87, "ωB97M-V_SMD_solvation_energy_kJ_per_mol": -857.3, "CCSD_T1_diagnostic": 0.0147, "B3LYP-D4_zero_point_energy_kJ_per_mol": 368.8, "symmetry_number": 2, "searched": {"relaxations by the learned potential": 528, "constitutions ranked by DFT": 23, "forms that DFT began to relax": 11}, "B3LYP-D4_harmonic_wavenumbers_cm⁻¹": "49 92 107 121 177 181 184 217 241 294 305 345 451 480 489 619 627 671 689 700 770 802 843 878 903 943 978 1000 1090 1127 1172 1236 1358 1456 1553 1574 1584 1586 1589 3290 3303 3401 3567 3687 3698 3723 3753 3764", "B3LYP-D4_atoms_Å": "Pt 0.000 0.000 0.000; C 2.587 -2.751 -1.395; N 3.068 -1.715 -2.135; C 2.326 -0.633 -1.828; N 1.429 -1.012 -0.934; N 1.586 -2.340 -0.656; H 2.986 -3.763 -1.426; H 2.448 0.364 -2.243; O 0.480 1.712 -1.015; O -0.424 -1.716 1.024; O -1.525 0.970 1.021; H 0.548 2.489 -0.429; H -2.136 1.450 0.432; H 0.162 -2.418 0.643; H 3.845 -1.745 -2.798; H -1.198 1.627 1.662; H -0.189 1.937 -1.689; H -1.345 -2.010 0.894", "its_clusters_with_outer_waters": [{"hydrogen_bonds_given_to_the_outer_waters": 6, "hydrogen_bonds_taken_from_them": 1, "ωB97M-V_charge_on_them_e": 0.58, "B3LYP-D4_bonds_to_the_centre_Å": {"ring N (like atom 1) of C₂H₃N₃": [1.992], "H₂O": [2.033, 2.047, 2.057]}, "ωB97M-V_chemical_potential_less_that_with_no_outer_waters_kJ_per_mol": -48.2}], "the_first_cluster's_B3LYP-D4_atoms_Å": "Pt 0.000 0.000 0.000; C 2.144 -2.709 -2.088; N 2.739 -1.615 -2.631; C 2.155 -0.545 -2.061; N 1.242 -0.982 -1.208; N 1.228 -2.348 -1.219; H 2.400 -3.735 -2.346; H 2.392 0.496 -2.266; O 0.531 1.771 -0.845; O -0.493 -1.807 0.826; O -1.328 0.932 1.264; H 0.792 2.461 -0.160; H -2.122 1.292 0.738; H -0.098 -2.496 0.244; H 3.512 -1.604 -3.353; H -0.984 1.721 1.787; H -0.244 2.170 -1.348; H -1.487 -1.965 0.882; O 3.931 -2.697 -6.861; H 3.155 -3.272 -6.763; H 3.658 -2.031 -7.512; O -3.094 -2.030 1.177; H -3.079 -1.599 2.064; H -3.434 -2.927 1.324; O -4.634 -0.429 -0.518; H -4.557 -0.784 -1.417; H -4.109 -1.045 0.045; O -0.801 3.034 2.749; H -1.037 2.654 3.632; H -1.600 3.523 2.440; O -1.541 2.962 -1.951; H -1.413 3.836 -1.486; H -1.574 3.152 -2.901; O -3.300 1.894 -0.114; H -3.843 1.097 -0.349; H -2.835 2.191 -0.929; O -1.587 1.716 5.017; H -2.330 2.128 5.483; H -1.971 0.930 4.567; O 1.054 3.679 0.891; H 1.960 3.904 1.151; H 0.559 3.475 1.720; O 4.713 -1.553 -4.489; H 4.446 -1.978 -5.342; H 5.520 -2.014 -4.214; O -2.354 -0.502 3.401; H -1.930 -0.023 2.650; H -1.674 -1.120 3.714; O -1.091 5.088 -0.368; H -1.783 4.896 0.304; H -0.265 4.757 0.041; O -2.974 4.144 1.471; H -3.749 4.588 1.848; H -3.314 3.366 0.974"}, {"species": "[Pt(C₂H₃N₃)(OH)(H₂O)₂]⁺", "spin": "singlet", "spins_tried": ["singlet"], "coordination_number": 4, "shape": "square planar", "opposite_each_other": ["H₂O and OH", "H₂O and ring N (like atom 3) of C₂H₃N₃"], "bonds_to_the_centre": [{"donor": "ring N (like atom 3) of C₂H₃N₃", "B3LYP-D4_lengths_Å": [1.99], "ωB97M-V_bond_orders": [0.5]}, {"donor": "OH", "B3LYP-D4_lengths_Å": [1.977], "ωB97M-V_bond_orders": [0.57]}, {"donor": "H₂O", "B3LYP-D4_lengths_Å": [2.086, 2.109], "ωB97M-V_bond_orders": [0.29, 0.27]}], "ωB97M-V_charges_e": {"Pt": 0.86, "C₂H₃N₃": 0.31, "H₂O, on average": 0.2, "OH": -0.57}, "the_ligands'_movable_protons_are_on": {"ring N (like atom 1)": 1}, "most_positive_proton": {"on": "O", "ωB97M-V_charge_e": 0.449, "B3LYP-D4_bond_length_Å": 0.974}, "ωB97M-V_levels_eV": {"highest filled": -9.358, "lowest empty": 0.54}, "ωB97M-V_dipole_D": 5.01, "ωB97M-V_SMD_solvation_energy_kJ_per_mol": -321.0, "CCSD_T1_diagnostic": 0.0164, "B3LYP-D4_zero_point_energy_kJ_per_mol": 332.2, "symmetry_number": 1, "searched": {"relaxations by the learned potential": 528, "constitutions ranked by DFT": 37, "forms that DFT began to relax": 13}, "other_forms": [{"form": "[Pt(C₂H₃N₃)(OH)(H₂O)₂]⁺", "spin": "singlet", "shape": "square planar", "donors": {"ring N (like atom 1) of C₂H₃N₃": 1, "H₂O": 2, "OH": 1}, "the_ligands'_movable_protons_are_on": {"ring N (like atom 3)": 1}, "free_energy_above_it_with_no_outer_waters_kJ_per_mol": {"ωB97M-V": 0.0, "PBE0-D3(BJ)": -1.7, "r²SCAN-D4": -2.4, "LC-ωPBE-D3(BJ)": 0.2}}], "B3LYP-D4_harmonic_wavenumbers_cm⁻¹": "45i 28 85 103 113 149 164 184 210 251 276 288 415 430 578 601 619 643 675 694 755 764 889 899 964 978 1037 1077 1165 1201 1293 1337 1430 1528 1585 1585 1586 3290 3300 3577 3695 3716 3767 3779 3784", "B3LYP-D4_atoms_Å": "Pt 0.000 0.000 0.000; C 1.537 0.546 2.513; N 1.496 0.579 1.177; C 2.708 1.094 0.793; N 3.474 1.374 1.823; N 2.722 1.024 2.888; H 0.755 0.200 3.185; H 2.994 1.250 -0.245; O -1.600 -0.600 -1.198; O 0.302 1.714 -1.191; O -0.356 -1.606 1.096; H -1.904 -1.489 -0.937; H 0.345 1.513 -2.143; H 0.492 -2.017 1.326; H 3.071 1.136 3.841; H -0.415 2.365 -1.092; H -1.371 -0.665 -2.143", "forms_compared_with_outer_waters": {"about": "Each is from its own search, and as DFT left it. Their free energies are by ωB97M-V and the learned potential's vibrations, and are unsure by about 10 kJ/mol. ", "forms": [{"form": "[Pt(C₂H₃N₃)(OH)(H₂O)₂]⁺", "spin": "singlet", "shape": "square planar", "donors": {"ring N (like atom 3) of C₂H₃N₃": 1, "H₂O": 2, "OH": 1}, "the_ligands'_movable_protons_are_on": {"ring N (like atom 1)": 1}, "free_energy_kJ_per_mol": 0}, {"form": "[Pt(C₂H₃N₃)(OH)(H₂O)₂]⁺", "spin": "singlet", "shape": "square planar", "donors": {"ring N (like atom 1) of C₂H₃N₃": 1, "H₂O": 2, "OH": 1}, "the_ligands'_movable_protons_are_on": {"ring N (like atom 3)": 1}, "free_energy_kJ_per_mol": 7}]}, "its_clusters_with_outer_waters": [{"hydrogen_bonds_given_to_the_outer_waters": 6, "hydrogen_bonds_taken_from_them": 4, "ωB97M-V_charge_on_them_e": 0.23, "B3LYP-D4_bonds_to_the_centre_Å": {"ring N (like atom 3) of C₂H₃N₃": [1.997], "OH": [2.01], "H₂O": [2.068, 2.073]}, "ωB97M-V_chemical_potential_less_that_with_no_outer_waters_kJ_per_mol": -28.8}], "the_first_cluster's_B3LYP-D4_atoms_Å": "Pt 0.000 0.000 0.000; C 0.748 0.837 2.795; N 0.819 1.067 1.476; C 1.613 2.171 1.350; N 2.018 2.614 2.521; N 1.466 1.766 3.416; H 0.197 0.037 3.283; H 1.877 2.625 0.398; O -0.838 -1.130 -1.522; O -0.345 1.763 -1.023; O 0.336 -1.653 1.095; H -0.502 -2.079 -1.483; H 0.142 1.816 -1.899; H 0.168 -2.438 0.546; H 1.624 1.892 4.453; H -1.322 1.897 -1.210; H -0.645 -0.806 -2.453; O 0.190 -3.505 -1.176; H 1.178 -3.448 -1.282; H -0.100 -4.300 -1.648; O 3.529 4.360 6.066; H 3.629 4.540 5.096; H 4.428 4.197 6.389; O -3.540 -0.556 -1.793; H -4.202 -1.089 -1.327; H -2.661 -0.931 -1.563; O 2.870 -3.171 -1.232; H 3.160 -2.559 -1.925; H 3.002 -2.680 -0.381; O -0.521 -0.360 -4.038; H -1.472 -0.237 -4.311; H -0.161 -1.054 -4.611; O 3.000 -1.824 1.155; H 3.270 -2.389 1.895; H 2.006 -1.746 1.229; O 0.934 1.814 -3.331; H 0.732 2.595 -3.869; H 0.441 1.068 -3.752; O 1.955 2.141 6.067; H 2.528 2.951 6.128; H 1.156 2.354 6.574; O -1.644 -1.765 2.942; H -0.923 -1.717 2.258; H -2.283 -1.091 2.666; O -3.156 0.006 -4.470; H -3.448 -0.260 -3.567; H -3.578 -0.625 -5.073; O -2.929 2.092 -1.478; H -3.363 2.501 -0.714; H -3.281 1.170 -1.519; O 3.672 4.731 3.361; H 3.263 5.562 3.075; H 3.077 4.018 3.018"}], "run_times": ["a search by a learned potential (OrbMol-v2, with a cheap continuum), with single points by B3LYP-D4 in C-PCM water in PySCF, 3 runs (3 to 21 atoms): 18 to 375 s each on 8 vCPUs (AMD EPYC).", "relaxation of the likeliest forms by B3LYP-D4 in C-PCM water, in PySCF, 4 runs (17 to 18 atoms): 136 to 570 s each on 8 vCPUs (AMD EPYC).", "a search by a learned potential (OrbMol-v2, with a cheap continuum), with single points and forces by B3LYP-D4 in C-PCM water in PySCF, 4 runs (20 to 21 atoms): 387 to 490 s each on 8 vCPUs (AMD EPYC).", "relaxation of the likeliest forms by B3LYP-D4 in C-PCM water, in PySCF (3 atoms): 17 s on 4 vCPUs (AMD EPYC).", "vibrations by B3LYP-D4 in C-PCM water, in PySCF (3 atoms): 5 s on 4 vCPUs (AMD EPYC).", "def2-TZVPD single points in PySCF, in four functionals in SMD water, and in ωB97M-V also in C-PCM and a vacuum, 10 runs (3 to 18 atoms): 11 to 424 s each on 4 vCPUs (AMD EPYC, Intel Xeon).", "vibrations by B3LYP-D4 in C-PCM water, in PySCF, 3 runs (17 to 18 atoms): 265 to 270 s each on 16 vCPUs (AMD EPYC).", "a search of outer waters by a learned potential (OrbMol-v2, with a cheap continuum), 3 runs (53 to 54 atoms): 894 to 1,242 s each on 32 vCPUs (AMD EPYC).", "relaxation with outer waters by B3LYP-D4 in C-PCM water, in PySCF, 3 runs (53 to 54 atoms): 542 to 878 s each on 16 vCPUs (AMD EPYC, Intel Xeon).", "vibrations with outer waters by B3LYP-D4 in C-PCM water, in PySCF, 4 runs (53 to 54 atoms): 1,519 to 1,866 s each on 32 vCPUs (AMD EPYC).", "def2-TZVPD single points in PySCF, in three functionals in SMD water, 3 runs (53 to 54 atoms): 1,113 to 1,225 s each on 16 vCPUs (AMD EPYC)."]}